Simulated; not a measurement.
{"formula": "HfGeS", "space_group": "P4/nmm", "property": "relaxed structure and formation energy", "method": {"name": "r²SCAN", "program": "dft", "known_error": "On compounds other than oxides and halides in our tests, it missed measured formation enthalpies by 0.06 eV per atom and volumes by 1.6% on average. Its competing phases and elements may have used one too. Put on one zero, their energies agreed within 0.13 meV per atom in nine of ten, but about one magnetic run in fifty ended in another state."}, "notes": ["A learned potential took the relaxation's first steps, and DFT finished it. No distortion of lower symmetry was looked for, except any that an order of spins or orbitals brings, so the crystal may be unstable against one.", "The values with spin–orbit coupling rest on a further run, with no atom moved. All the others leave it out.", "The hull is built from a list of measured and predicted phases of these elements, in the same method. Most of those were relaxed by a learned potential and then loosely by DFT, which in a few left the potential's cell as it was.", "In our tests the cohesive energies of 22 transition metals missed by 0.4 eV per atom on average, and a compound carries its elements' errors in proportion.", "The states at the Fermi level are averaged over about 0.1 eV.", "The formation energy is relative to hcp Hf, diamond Ge and orthorhombic S₈.", "Our list of phases has no other structure of this formula, so none was compared."], "values": {"formation_energy_eV_per_atom": -1.184, "energy_above_hull_meV_per_atom": 0, "cohesive_energy_eV_per_atom": 5.58, "band_gap_eV": 0.0, "states_at_fermi_level_per_eV_per_atom": 0.13, "unenhanced_sommerfeld_coefficient_mJ_per_K2_per_mol_of_atoms": 0.3, "density_g_per_cm3": 9.02, "volume_Å3_per_atom": 17.37, "magnetic_order": "none", "formation_energy_with_spin_orbit_eV_per_atom": -1.18, "band_gap_with_spin_orbit_eV": 0.0, "states_at_fermi_level_with_spin_orbit_per_eV_per_atom": 0.12, "dimensions_of_bonding": 3, "is_polar": false, "nearest_neighbours_Å": {"Ge–Ge": 2.56, "Hf–S": 2.7}, "neighbours": {"Hf": "5 S (4 at 2.70 and 1 at 2.76 Å), 4 Ge at 2.83 Å and 4 Hf at 3.62 Å", "Ge": "4 Ge at 2.56 Å and 4 Hf at 2.83 Å", "S": "5 Hf (4 at 2.70 and 1 at 2.76 Å) [SHf₅ square pyramid]"}, "lowest_mixture_of_other_formulas": [{"formula": "Hf5S8", "space_group": "R-3m", "share_of_atoms": 0.542, "formation_energy_eV_per_atom": -1.776, "structure_is_by_analogy": true}, {"formula": "HfGe2", "space_group": "Cmcm", "share_of_atoms": 0.375, "formation_energy_eV_per_atom": -0.479, "structure_is_from": "the Materials Project"}, {"formula": "Ge", "share_of_atoms": 0.083}], "energy_above_that_mixture_meV_per_atom": -42}, "measured": ["Measured at an unlisted temperature: a = 3.610 Å and c = 7.940 Å (Onken et al., Zeitschrift für anorganische und allgemeine Chemie 333, 267, 1964; COD 1538439). The relaxed volume is 0.7% larger. In the measured cell, the relaxed fractional coordinates put every atom within 0.03 Å of its measured place.", "Measured: density 9.09 g/cm³ (tetragonal, X-ray density).", "Measured: volume 17.25 Å³/atom (diffraction)."], "structure": {"origin_choice": 2, "cell": {"a": 3.617, "c": 7.965}, "sites": [["Hf", "2c", 0.25, 0.25, 0.2731], ["Ge", "2a", 0.75, 0.25, 0], ["S", "2c", 0.25, 0.25, 0.6201]], "relaxed_in": "r²SCAN", "before_relaxation": {"source": "a measured one from the Crystallography Open Database", "space_group": "P4/nmm", "origin_choice": 2, "cell": {"a": 3.61, "c": 7.94}, "sites": [["Hf", "2c", 0.25, 0.25, 0.275], ["Ge", "2a", 0.75, 0.25, 0], ["S", "2c", 0.25, 0.25, 0.617]]}}, "notes_on_the_results": {"notes": ["Through its 5 S, Hf shares edges with 8 Hf, and corners with 4 Hf (Hf–S–Hf 143°). That count leaves out Ge.", "The relaxed crystal is itself among the listed phases, one from the Materials Project, and the Materials Project or the COD lists a sample in its space group.", "No lower state came from starting with parallel spins.", "It has no gap, as the valence and conduction bands overlap, by at least 0.47 eV.", "With spin–orbit coupling it has no gap, as the valence and conduction bands overlap by at least 0.42 eV. Without it there is none, as they overlap by at least 0.47 eV. The two overlaps come from different k-points, so a change in them needn't all be the coupling's."]}, "run_times": {"relaxation_and_ground_state": ["r²SCAN single point, 5 runs (6 atoms): from 6 s (294 k-points, light settings) to 10 s (294 k-points, spin-polarised, light settings) on 4 vCPUs (AMD EPYC), summing to 43 s.", "r²SCAN relaxation (6 atoms, 384 k-points, 5 steps): 12 s on 4 vCPUs (AMD EPYC).", "r²SCAN relaxation (6 atoms, 800 k-points, 4 steps): 7 s on 16 vCPUs (AMD EPYC).", "r²SCAN single point with band energies, 3 runs (6 atoms, 432 k-points): from 8 s (bands at 10 k-points) to 28 s (bands at 205 k-points) on 4 vCPUs (AMD EPYC), summing to 47 s.", "r²SCAN single point with band energies (6 atoms, 432 k-points, bands at 615 k-points): 12 s on 16 vCPUs (AMD EPYC).", "r²SCAN single point with density of states (6 atoms, 216 k-points, 1,728-point k-mesh for the density of states): 13 s on 4 vCPUs (AMD EPYC).", "r²SCAN+SOC single point with density of states (6 atoms, 216 k-points, 1,728-point k-mesh for the density of states): 41 s on 16 vCPUs (AMD EPYC).", "r²SCAN+SOC single point with band energies (6 atoms, 216 k-points, bands at 13 k-points): 26 s on 4 vCPUs (AMD EPYC).", "Together these used 25 vCPU-minutes."]}}